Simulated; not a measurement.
{"formula": "Ba2MnZrO6", "space_group": "Fm-3m", "property": "band gap", "method": {"name": "HSE06, without phonons or spin–orbit coupling", "program": "dft", "known_error": "In our tests on 44 magnetic insulators of 3d metals, HSE06 missed the measured gap, mostly an edge of absorption, by 0.7 eV on average, and was usually too wide."}, "notes": ["Whether the gap is direct is judged in the zone of the magnetic cell, which is twice as large as the crystal's primitive cell and folds its bands.", "Excitations within a partly filled d shell can absorb light far below this gap.", "The remaining notes are on the crystal's structure and ground state.", "r²SCAN+U can choose the wrong magnetic order, or give one to a crystal that really has none."], "caution": "The crystal's structure or ground state is in some doubt; see the notes after the results.", "values": {"band_gap_eV": 3.48, "gap_type": "direct", "least_direct_gap_eV": 3.48, "sizes_of_the_largest_moments_within_atomic_spheres_μB": {"Mn": 2.66}}, "structure": {"cell": {"a": 8.082}, "sites": [["Ba", "8c", 0.25, 0.25, 0.25], ["Mn", "4a", 0, 0, 0], ["Zr", "4b", 0.5, 0.5, 0.5], ["O", "24e", 0.2398, 0, 0]], "relaxed_in": "r²SCAN+U (U = 1.7 eV on Mn)", "starting_structure": "a calculated one from the Alexandria database"}, "ground_state": {"method": "r²SCAN+U", "program": "dft", "energy_above_hull_meV_per_atom": 37, "band_gap_eV": 2.34, "magnetic_order": "antiferromagnetic"}, "notes_on_the_results": {"notes": ["The remaining notes are on the crystal's structure and ground state.", "In rougher runs, whose k-points may differ, another magnetic order lies only 1.0 meV per Mn above the one that is given, and has a gap in r²SCAN+U that is about 0.5 eV narrower."]}, "run_times": {"this_property": ["HSE06 single point with band energies (20 atoms, 32 k-points, bands at 3 k-points, spin-polarised): 63 s on 16 vCPUs (AMD EPYC)."]}}